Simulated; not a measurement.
{"formula": "Sc2Ge3", "space_group": "Immm", "property": "surface energy and work function", "of": {"face": "(1 0 1)", "terminations": ["Ge, with Sc at 0.78 Å beneath it as cut", "Sc, with 2 Ge at 0.94 Å beneath it as cut"]}, "method": {"name": "r²SCAN on a slab", "program": "dft", "known_error": "In our r²SCAN tests, work functions were 0.2 eV too low on average and up to 0.7 (37 faces of 16 crystals), and five elements' mean surface energies within 21% of measurement; compounds' are untested."}, "notes": ["The surface stress is rough: in our test on one face of a metal, it went from 0.8 to 1.9 N/m with the mesh and the thickness.", "The cut breaks 21.9 Sc–Ge (2.87 to 2.90 Å), 7.3 Ge–Ge (2.70 Å) and 3.6 Sc–Sc (3.55 Å) bonds per nm², for the two new faces together.", "The slab's two sides differ, so its energy and stress are their means, and any pair of numbers is in the order of the terminations.", "The slab is bare and stoichiometric. A learned potential (PET-OMat) chose its cut and starting positions, from which r²SCAN relaxed it, with its middle held. A reconstruction may have been missed, and no other thickness was tried."], "caution": "Some of these results are doubtful; see the notes after them.", "structure": {"cell": {"a": 3.837, "b": 6.293, "c": 7.821}, "sites": [["Sc", "4i", 0, 0, 0.273], ["Ge", "2b", 0, 0.5, 0.5], ["Ge", "4g", 0, 0.3018, 0]], "relaxed_in": "r²SCAN", "starting_structure": "a calculated one from the Alexandria database", "slab": {"atoms": 25, "thickness_A": 17.2, "surface_cell": {"a": 5.37, "b": 5.37, "gamma": 108.3}}}, "values": {"mean_surface_energy_J_per_m2": 1.05, "work_function_eV": [4.32, 3.43], "mean_tensile_surface_stress_averaged_over_directions_N_per_m": 1.2, "outer_atoms_move_out_from_slab_middle_A": [{"Ge": 0.0}, {"Sc": -0.32}]}, "ground_state": {"method": "r²SCAN", "program": "dft", "energy_above_hull_meV_per_atom": 54, "magnetic_order": "none"}, "notes_on_the_results": {"notes": ["Relaxed in a learned potential, the crystal itself gains a little by distorting, which may have lowered this surface energy by up to 0.07 J/m².", "Another cut of this face gives 1.03 J/m²."]}, "run_times": {"this_property": ["The learned potential PET-OMat, first guess at the structure, which DFT may not use (5 atoms): 7 s on 4 vCPUs (Intel Xeon).", "The learned potential PET-OMat, screening and relaxations of candidate slabs, 3 runs (at most 112 atoms): from 59 s (1 face) to 3.9 min (12 faces) on 16 vCPUs (Intel Xeon), summing to 5.9 min.", "r²SCAN relaxation in a fixed cell (25 atoms, 50 k-points, cell with vacuum, 4 steps): 54 s on 4 vCPUs (Intel Xeon 6975P-C).", "r²SCAN relaxation in a fixed cell, 3 runs (cell with vacuum): from 56 s (25 atoms, 49 k-points, 4 steps) to 2.8 min (50 atoms, 28 k-points, 6 steps) on 16 vCPUs, summing to 4.8 min.", "r²SCAN single point, 3 runs: from 52 s (5 atoms, 2,299 k-points) to 81 s (25 atoms, 105 k-points, cell with vacuum) on 4 vCPUs (Intel Xeon), summing to 3.2 min.", "r²SCAN single point, 5 runs: from 39 s (10 atoms, 1,254 k-points) to 2.4 min (50 atoms, 66 k-points, cell with vacuum) on 16 vCPUs (Intel Xeon), summing to 6.7 min.", "Together these used 4.9 vCPU-hours.", "These runs were for 4 cuts of its faces together."]}}